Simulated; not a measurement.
{"formula": "Sr2MgGa3Sn4", "space_group": "P-4m2", "property": "Mössbauer parameters", "of": {"nucleus": "119Sn"}, "method": {"name": "r²SCAN", "program": "dft", "known_error": "In our tests its isomer shifts missed 27 measured ones by 0.12 mm/s on average, and its splittings were typically a quarter off, and too large for tin(II)."}, "notes": ["The parameters are for atoms at rest. Velocities are for the γ ray of 23.87 keV. The splitting has the sign of eQVzz, for the excited level's tabulated quadrupole moment Q of −132 mb (Stone, IAEA, INDC(NDS)-0833, 2021). A site's number counts its element's sites in the structure's order.", "The isomer shift is against CaSnO₃ or SnO₂, from the density at the nucleus by a straight line that is fitted to the measured shifts of 27 sites. How well it ranks similar crystals hasn't been tested.", "Spin–orbit coupling is left out, which can move the gradients at and beside Sn. In our tests it moved some heavy elements' by next to nothing, and Bi's in Bi₂Se₃ by over half.", "The remaining notes are on the crystal's structure and ground state.", "r²SCAN puts grey tin, the reference for Sn, about 0.1 eV per atom too far below white tin, the metal (against the real difference in Mehl et al., arXiv:2010.07168). So a metal's formation energy can be about 0.1 eV too high for each Sn atom, as our fit to measured intermetallics also finds, with a wide scatter. That changes its energy above the hull only where elemental Sn is a competing phase."], "values": {"sites": {"Sn1": {"isomer_shift_mm_per_s": 2.38, "quadrupole_splitting_mm_per_s": 1.37, "Vzz_1e21_V_per_m2": -16.5, "asymmetry": 0, "Vzz_axis": "along c"}, "Sn2": {"isomer_shift_mm_per_s": 2.37, "quadrupole_splitting_mm_per_s": 1.45, "Vzz_1e21_V_per_m2": -17.5, "asymmetry": 0, "Vzz_axis": "along c"}, "Sn3": {"isomer_shift_mm_per_s": 1.91, "quadrupole_splitting_mm_per_s": 1.31, "Vzz_1e21_V_per_m2": -14.6, "asymmetry": 0.71, "Vzz_axis": "at right angles to c"}}, "mean_isomer_shift_mm_per_s": 2.14}, "structure": {"cell": {"a": 4.979, "c": 10.82}, "sites": [["Sr", "2g", 0, 0.5, 0.2537], ["Mg", "1a", 0, 0, 0], ["Ga", "1b", 0.5, 0.5, 0], ["Ga", "2g", 0, 0.5, 0.6201], ["Sn", "1c", 0.5, 0.5, 0.5], ["Sn", "1d", 0, 0, 0.5], ["Sn", "2g", 0, 0.5, 0.8672]], "relaxed_in": "r²SCAN", "starting_structure": "a calculated one from the Alexandria database"}, "ground_state": {"method": "r²SCAN", "program": "dft", "energy_above_hull_meV_per_atom": 95, "magnetic_order": "none"}, "notes_on_the_results": {"notes": ["By Löwdin's projections, Sn1's valence shell holds 1.37 s and 2.54 p electrons, of which the p orbital along the axis of Vzz holds 1.02 electrons, and the two across it 0.76 each on average; Sn2's valence shell holds 1.37 s and 2.56 p electrons, of which the p orbital along the axis of Vzz holds 1.03 electrons, and the two across it 0.77 each on average; Sn3's valence shell holds 1.35 s and 3.19 p electrons, of which the p orbital along the axis of Vzz holds 1.32 electrons, and the two across it 0.94 each on average. These counts move charge from anions to cations, so they compare only between sites with like neighbours, and to about 0.03 electron. In our tests such counts followed large changes of a gradient, but not always those of about 10%. In a few test crystals an s electron was worth about +3.6 mm/s of shift, and a p electron −0.4."]}, "run_times": {"this_property": ["r²SCAN single point with electric field gradients (10 atoms, 1,440 k-points): 25 s on 16 vCPUs (AMD EPYC).", "r²SCAN single point with electric field gradients (10 atoms, 648 k-points): 36 s on 4 vCPUs (AMD EPYC).", "r²SCAN single point (10 atoms, 384 k-points): 35 s on 4 vCPUs (AMD EPYC).", "Together these used 11 vCPU-minutes."]}}